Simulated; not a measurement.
{"formula": "KI", "space_group": "Fm-3m", "property": "the electronic and static permittivities, Born charges and optical vibrations at Γ", "method": {"name": "the dielectric response, starting from the crystal as relaxed in r²SCAN+D4", "program": "our DFT code", "run_in": "r²SCAN+D4", "as_run": ["Our DFT code calculated the response to a field by perturbation theory in r²SCAN, and the vibrations at Γ from displacements in r²SCAN+D4, for the relaxed crystal."], "by_quantity": ["birefringence: r²SCAN, of the electrons alone, at long wavelengths; in size", "electronic permittivity: r²SCAN", "refractive index: r²SCAN, of the electrons alone, at long wavelengths"], "in_general": "Perturbation theory gives the electronic permittivity and, except in most magnets, the Born charges. Where it can't take the ground state's functional, another stands in. Harmonic vibrations give the ions' part. Against measurements, r²SCAN's electronic permittivity was typically 5% off (HSE06's 2%), at worst 31% high or 66% low, and the top frequency 3%. Across 120 crystals, r²SCAN's static permittivity was typically 4% off below 20, and 21% above. Our DFT code gives the electrons' response and force constants. A repeat uses VASP. Our own scripts take slopes where runs give only forces or Berry phases, impose symmetry and sum rules, find the modes, and apply Gonze and Lee's formulas."}, "notes": ["Our DFT code calculated the response to a field by perturbation theory in r²SCAN, and the vibrations at Γ from displacements in r²SCAN+D4, for the relaxed crystal."], "structure": {"cell": {"a": 7.054}, "sites": [["K", "4a", 0, 0, 0], ["I", "4b", 0.5, 0.5, 0.5]], "relaxed_in": "r²SCAN+D4", "starting_structure": "a measured one from the Crystallography Open Database"}, "values": {"electronic_permittivity": "2.75 (in r²SCAN)", "static_permittivity": 4.9, "refractive_index": "1.658 (in r²SCAN)", "birefringence": "0 (in r²SCAN)", "lowest_optical_vibration_at_Γ_in_cm⁻¹": 105, "highest_vibration_at_Γ_without_the_longitudinal_shift_in_cm⁻¹": 105, "highest_vibration_at_Γ_with_the_longitudinal_shift_in_cm⁻¹": 139}, "notes_on_the_results": {"notes": ["Electronic permittivity ε∞, with the ions held: 2.75. Well below the gap and above the vibrations, the mean gives a refractive index of 1.658.", "Born charges in e, as means over directions: K +1.11, I −1.11.", "Static permittivity, with the ions free and the cell held: 4.88. The ions' part comes from the vibration at 105 cm⁻¹, whose kinetic energy is 76% K and 24% I.", "Optical vibrations at Γ, without the longitudinal shift, in cm⁻¹: 105* (×3). Those marked * are infrared-active. With the field that a long polar wave brings, the highest frequency in any direction is 139 cm⁻¹."]}, "run_times": {"this_calculation": ["Our DFT code, r²SCAN+D4 finite-difference Γ-point phonons with their ground state (2 atoms, 5×5×5 k-mesh): 14 s on 4 vCPUs (Intel Xeon).", "Our DFT code, r²SCAN DFPT permittivity and Born charges with their ground state (2 atoms, 5×5×5 k-mesh, 6×6×6 k-mesh for the field's response in a reduced basis): 21 s on 4 vCPUs (Intel Xeon).", "Together these used 2.3 vCPU-minutes."]}}